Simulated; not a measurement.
{"formula": "Tl3ZnBr5", "space_group": "I4/mcm", "property": "effective masses", "method": {"name": "r²SCAN+rVV10 without spin–orbit coupling or phonons, as the bare bands' conductivity masses, averaged over each edge's carriers at 300 K", "program": "The DFT code and BoltzTraP2 26.3.1", "known_error": "Without spin–orbit coupling, masses in compounds of Tl, Pb, Bi, Po or At can be far off, and in our tests on two lead chalcogenides were about four times the measured ones or more."}, "notes": ["A carrier's mass is the harmonic mean over directions.", "The distance to the next band is the least at one k-point, among the states within 0.1 eV of the edge.", "Spin–orbit coupling on its heavy atoms can change the masses markedly.", "Spin–orbit coupling splits a degenerate valence top, and can make the holes' density-of-states mass lighter.", "Coordinates of k are in the reciprocal axes of the conventional cell.", "The remaining notes are on the crystal's structure and ground state.", "Without spin–orbit coupling, the gap in r²SCAN+rVV10 of a halide of Tl or Pb is typically about 10% too narrow.", "With spin–orbit coupling a gap in r²SCAN+rVV10 is usually too narrow, so it needn't be nearer the real one than the gap without."], "structure": {"cell": {"a": 8.547, "c": 15.132}, "sites": [["Tl", "4a", 0, 0, 0.25], ["Tl", "8h", 0.151, 0.651, 0], ["Zn", "4b", 0, 0.5, 0.25], ["Br", "4c", 0, 0, 0], ["Br", "16l", 0.1572, 0.6572, 0.3472]], "relaxed_in": "r²SCAN+rVV10", "starting_structure": "a calculated one from the Alexandria database"}, "values": {"electron_mass_mₑ": 0.86, "electron_masses_by_direction_mₑ": {"in the ab plane": 0.68, "along c": 1.9}, "electron_density_of_states_mass_mₑ": 1.2, "effective_density_of_conduction_states_at_300_K_per_cm3": 3.4e+19, "conduction_bottom_at": "zone-boundary point k = (0, 0, 1)", "distance_to_the_next_conduction_band_eV": 0.2, "hole_mass_mₑ": 1.7, "hole_masses_by_direction_mₑ": {"in the ab plane": 1.2, "along c": 10}, "hole_density_of_states_mass_mₑ": 6.3, "effective_density_of_valence_states_at_300_K_per_cm3": 4e+20, "valence_top_at": "Γ", "distance_to_the_next_valence_band_eV": 0.0}, "ground_state": {"method": "r²SCAN+rVV10", "program": "dft", "energy_above_hull_meV_per_atom": 0, "magnetic_order": "none"}, "notes_on_the_results": {"notes": ["The valence band comes within 0.02 eV of its top at the zone-boundary point k = (0, 0, 1) too.", "Two bands meet at the valence top, to within 5 meV."]}, "run_times": {"this_property": ["r²SCAN+rVV10 single point with band energies, 6 runs (18 atoms, 16 k-points): from 20 s (bands at 18 k-points) to 94 s (bands at 320 k-points) on 16 vCPUs (Intel Xeon), summing to 4.5 min.", "r²SCAN+rVV10 single point with band energies (18 atoms, 16 k-points, bands at 2 k-points): 9 s on 4 vCPUs (Intel Xeon).", "BoltzTraP2, band interpolation and Boltzmann transport (18 atoms, 6 bands, 487 irreducible k-points): 12 s on 4 vCPUs (AMD EPYC).", "Together these used 73 vCPU-minutes."]}}